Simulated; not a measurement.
{"formula": "LiBr", "space_group": "Fm-3m", "property": "an insulator's quasiparticle gap, as photoemission measures it", "method": {"name": "G₀W₀, starting from the crystal as relaxed in r²SCAN", "program": "dft", "settings": {"start": "r²SCAN"}, "as_run": ["G₀W₀ from r²SCAN, by the DFT code, on the structure that r²SCAN relaxed in the DFT code, with the screening's full dependence on frequency and without spin–orbit coupling or phonons."], "by_quantity": ["band gap, least direct gap: G₀W₀ from r²SCAN"], "in_general": "One step of many-body perturbation theory corrects a starting functional's band edges for screened exchange and correlation. Excitons, phonons and spin–orbit coupling, which usually lower absorption edges, are left out. Started from r²SCAN it averaged 0.1 eV above 24 simple solids' measured gaps, and started from HSE06 0.3, scattering by 0.2. From r²SCAN, shallow filled d levels left gaps too narrow, by 1.4 eV in CuCl and 0.5 in ZnO, probably partly because our basis is incomplete. The DFT code calculates the quasiparticle levels. Our own scripts extrapolate them in plane waves and k-points, interpolate the corrections onto the crystal's denser bands, and for heavy atoms may estimate spin–orbit coupling from its effect in r²SCAN."}, "notes": ["G₀W₀ from r²SCAN, by the DFT code, on the structure that r²SCAN relaxed in the DFT code, with the screening's full dependence on frequency and without spin–orbit coupling or phonons."], "caution": "Some of these results are doubtful; see the notes after them.", "values": {"band_gap_by_G₀W₀_from_r²SCAN_in_eV": 7.77, "least_direct_gap_by_G₀W₀_from_r²SCAN_in_eV": 7.77, "excess_of_the_least_direct_gap_over_the_band_gap_by_G₀W₀_from_r²SCAN_in_eV": 0}, "structure": {"cell": {"a": 5.481}, "sites": [["Li", "4a", 0, 0, 0], ["Br", "4b", 0.5, 0.5, 0.5]], "relaxed_in": "r²SCAN", "starting_structure": "a measured one from the Crystallography Open Database"}, "notes_on_the_results": {"notes": ["Band gap by G₀W₀: 7.77 eV, direct, at Γ. Other k-points, in another valley or along a flat band, lie so near an edge in energy that whether the gap is direct is too close to tell. Taken at face value, the valence band is about as high at a point near k = (0.18, 0.18, 0) as at Γ. Here k is in the reciprocal axes of the conventional cell.", "In r²SCAN, G₀W₀'s two edge states lie 5.87 eV apart. With bare exact exchange in place of r²SCAN's exchange and correlation they would lie 12.9 eV apart, so screening takes back 5.2 eV. The quasiparticles' weights Z are 0.82 at the top and 0.85 at the bottom.", "Convergence: 128 k-points, with the screening and the empty bands cut off at 100 eV, give an unconverged 7.53 eV. Extrapolating the mesh, from 64 and 128 points, changes that by +0.01 eV. Extrapolating the basis, by runs with harder PAW files and cutoffs of up to 600 eV on a coarser mesh, changes it by +0.23 eV. The numerical error is about ±0.06 eV, mostly from the basis.", "Spin–orbit coupling narrows r²SCAN's gap by 0.17 eV, and with its effect on each edge G₀W₀ would give about 7.59 eV."], "on_the_method": {"caveats": ["The numerical error is about ±0.06 eV, mostly from the basis."], "uncertainty_of_the_calculation": {"band gap": "0.06 eV"}}}, "run_times": {"this_calculation": ["G₀W₀@r²SCAN quasiparticle energies with their ground state, 6 runs (2 atoms): from 3 s (2×2×2 k-mesh, 98 bands, 100 eV screening cutoff) to 74 s (2×2×2 k-mesh, 1,383 bands, 600 eV screening cutoff) on 4 vCPUs (Intel Xeon), summing to 2.2 min.", "r²SCAN single point with band energies, 2 runs (2 atoms, 6×6×6 k-mesh): 1 s (bands at 9 k-points) and 2 s (bands at 1 k-point) on 4 vCPUs (Intel Xeon).", "r²SCAN+SOC single point with band energies (2 atoms, 6×6×6 k-mesh, with a search for the band edges over many further k-points): 3 s on 4 vCPUs (Intel Xeon).", "Together these used 9.4 vCPU-minutes."]}}